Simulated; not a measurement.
{"material": "Al0.75Sc0.25N with Zr on 6.25% of the cation sites and compensating vacancies on 2.08% of the cation sites, as a (0001) film at +1% biaxial strain", "series": ["Al0.75Sc0.25N with 3 X on cation sites and 1 cation vacancy, in a cell of 48 formula units, as a film at +1% strain: the element X changes", "Al0.75Sc0.25N with 3 Zr on cation sites and 1 cation vacancy, in a cell of 48 formula units, as a film: the strain changes"], "method": "Plane-wave PAW DFT in our DFT code, with static nuclei, in a neutral periodic cell of 48 formula units, Al32Sc12Zr3N48. Structures were searched with the learned potential PET-MAD, which also proposed the steps, and relaxed on r²SCAN+rVV10's forces at the k-point (¼, ¼, ¼). Values in r²SCAN, PBEsol and LDA are each relaxed again in that functional, on its own lattice, and HSE06's are single points on the r²SCAN+rVV10 structures. Energies, gaps and charges are taken on four k-points that include Γ, after a search for lower electronic states, which also tries spin in the main method, and in the others if the gap is narrow. A gap is between the last filled and the first empty level there, a defect's included. The smooth cutoff is centred at 570 eV, or 510 eV in HSE06. The film is a bulk cell with no surfaces, whose plane is held at this strain from the same composition's stress-free wurtzite phase (positive is tensile). Its height is free. The cations are in one fixed quasi-random arrangement. Coordinations are Hoppe's effective ones, with their weighted bond lengths. PET-MAD tried each compensating vacancy or guest anion on each site in turn, separately in each stress-free phase. The layered structure is the wurtzite's own cell, relaxed with each column's mean buckling held at zero, so it needn't be a minimum. Two cells' levels are lined up by the mean electrostatic potential at their N atoms. There is no vibrational, surface or interface energy.", "known_errors": ["The checks against measurements give mean differences, for r²SCAN+rVV10 unless another method is named. Our marks were set beforehand. A value's is in brackets, and changes between compositions or stresses have to be within 50% of their size, with 80% going the right way.", "The lattice constant a, against AlScN and GaScN films: 0.8% off on 13 values (mark 1%); the changes are 31% off; 9 of 9 go the right way. This met our marks.", "The ratio c/a, against AlScN, AlBN, GaScN and ZnMgO films: 0.9% off on 20 values (mark 1.5%); the changes are 33% off; 12 of 12 go the right way. This met our marks.", "The HSE06 gap, against AlScN, AlBN, AlYN and ZnMgO films: 12% off on 13 values (mark 10%); the changes are 39% off; 7 of 8 go the right way. This missed our marks.", "The dopant's share past which rock salt is lower than wurtzite, against where it first appears in films: 33% off on 4 values (mark 25%). This missed our marks. It's 49% against 35 to 40% in AlScN, 37% against 58% in ZnMgO, and 19% against 30% in AlCrN.", "Other dopants weren't checked, nor the effects of vacancies or strain.", "VASP's r²SCAN+rVV10 differs by 1% on 7 energies (of 339 meV per formula unit on average).", "In undoped crystals, on 33 energies (of 350 meV per formula unit on average), the differences from the RPA are 3% for r²SCAN+rVV10, 5% for r²SCAN, 9% for PBEsol, 6% for LDA and 4% for HSE06.", "A doped cell's stress-free phases are searched twice, the second time harder. So a lower form may remain.", "Another quasi-random arrangement of the dopants changed 36 energies between phases by 5% on average, and 27 meV per formula unit at most."], "energy_over_the_wurtzite_phase_meV_per_formula_unit": {"layered hexagonal (held flat)": {"r²SCAN+rVV10": 148.9, "r²SCAN": 157.9, "PBEsol": 109.9, "LDA": 105.3, "HSE06": 146.2, "methods_agree_on_the_sign": "yes"}}, "lowest_of_these": {"r²SCAN+rVV10": "wurtzite", "r²SCAN": "wurtzite", "PBEsol": "wurtzite", "LDA": "wurtzite", "HSE06": "wurtzite"}, "changes": {"from": "Al0.75Sc0.25N with Zr on 6.25% of the cation sites and compensating vacancies on 2.08% of the cation sites, as a (0001) film at 0% biaxial strain", "the layered hexagonal (held flat) phase's energy over the wurtzite phase's, in meV per formula unit": {"r²SCAN+rVV10": -51.7, "r²SCAN": -51.3, "PBEsol": -48.7, "LDA": -50.0, "HSE06": -50.7, "methods_agree_on_the_sign": "yes"}, "the wurtzite phase's gap, in eV": {"r²SCAN+rVV10": -0.02, "r²SCAN": -0.03, "PBEsol": -0.03, "LDA": -0.04, "HSE06": -0.02, "methods_agree_on_the_sign": "too close to tell"}, "the wurtzite phase's last filled and first empty levels, in eV": {"HSE06": [-0.01, -0.03]}}, "phases": {"wurtzite": {"search": "PET-MAD relaxed 17 starts, of which 17 kept this phase, and r²SCAN+rVV10 refined 1.", "r²SCAN+rVV10": {"a_A": 3.308, "c_A": 4.874, "c_over_a": 1.473, "mean_u": 0.4092, "least_and_most_buckling_of_a_column_A": [0.05, 0.56], "volume_per_cation_site_A3": 23.1, "by_element": {"Al": {"coordination": 4.0, "bond_A": 1.909, "bader_charge_e": 2.49}, "Sc": {"coordination": 4.1, "bond_A": 2.098, "bader_charge_e": 1.89}, "Zr": {"coordination": 4.5, "bond_A": 2.111, "bader_charge_e": 2.33}, "N": {"coordination": 3.7, "bond_A": 1.951, "bader_charge_e": -2.28}}, "mean_stress_in_the_plane_GPa": 3.0}, "r²SCAN": {"a_A": 3.311, "c_A": 4.892}, "PBEsol": {"a_A": 3.317, "c_A": 4.841}, "LDA": {"a_A": 3.293, "c_A": 4.789}, "gap_eV": {"r²SCAN+rVV10": 2.75, "r²SCAN": 2.76, "PBEsol": 2.37, "LDA": 2.33, "HSE06": 3.57}, "lowest_sites_found": [{"what": "cation vacancy", "bonded_sites": ["N", "N", "N", "N"], "nearest_dopant_A": 3.1}]}, "layered hexagonal (held flat)": {"r²SCAN+rVV10": {"a_A": 3.308, "c_A": 4.457, "c_over_a": 1.347, "mean_u": 0.5, "least_and_most_buckling_of_a_column_A": [0.0, 0.0], "volume_per_cation_site_A3": 21.12, "by_element": {"Al": {"coordination": 3.8, "bond_A": 1.89, "bader_charge_e": 2.52}, "Sc": {"coordination": 4.5, "bond_A": 2.067, "bader_charge_e": 1.87}, "Zr": {"coordination": 4.6, "bond_A": 2.065, "bader_charge_e": 2.3}, "N": {"coordination": 3.8, "bond_A": 1.936, "bader_charge_e": -2.29}}, "mean_stress_in_the_plane_GPa": -15.5}, "r²SCAN": {"a_A": 3.311, "c_A": 4.472}, "PBEsol": {"a_A": 3.317, "c_A": 4.433}, "LDA": {"a_A": 3.293, "c_A": 4.385}, "gap_eV": {"r²SCAN+rVV10": 1.9, "r²SCAN": 1.93, "PBEsol": 1.5, "LDA": 1.45, "HSE06": 2.67}, "last_filled_and_first_empty_levels'_shifts_from_the_wurtzite_phase_eV": {"HSE06": [0.66, -0.24]}}}, "r²SCAN+rVV10_structure_of_the_wurtzite_phase": {"cell_A": [[9.925, 0.0, 0.0], [0.0, 11.461, 0.0], [0.0, 0.0, 9.749]], "fractional_positions": {"Al": "0.9992 0.0041 0.0055; 0.1610 0.2506 0.0034; 0.0003 0.1620 0.2539; 0.1646 0.4054 0.2503; 0.9966 0.9998 0.5054; 0.1520 0.2530 0.5036; 0.9968 0.1632 0.7571; 0.1647 0.4177 0.7564; 0.0008 0.4908 0.0010; 0.1575 0.9226 0.2577; 0.0072 0.4983 0.5035; 0.1594 0.7547 0.5147; 0.9920 0.6685 0.7567; 0.1599 0.9225 0.7528; 0.3300 0.1717 0.2662; 0.5024 0.4060 0.2707; 0.5074 0.2408 0.5013; 0.3321 0.4953 0.0092; 0.5006 0.7564 0.0027; 0.5071 0.9235 0.2608; 0.5114 0.7589 0.5066; 0.5010 0.9156 0.7504; 0.8394 0.2443 0.0069; 0.6670 0.1602 0.2569; 0.6733 0.9976 0.5093; 0.8384 0.2332 0.5028; 0.6734 0.1578 0.7532; 0.8346 0.7582 0.0010; 0.8335 0.9253 0.2594; 0.8315 0.7561 0.5077; 0.6742 0.6817 0.7505; 0.8424 0.9176 0.7520", "Sc": "0.1628 0.7528 0.9776; 0.3281 0.0044 0.0040; 0.4985 0.2520 0.9943; 0.3295 0.9929 0.4863; 0.3256 0.1680 0.7305; 0.5064 0.4186 0.7077; 0.3356 0.6746 0.2420; 0.3278 0.4982 0.4796; 0.3381 0.6666 0.7382; 0.6723 0.9957 0.9913; 0.8269 0.4076 0.2703; 0.6637 0.6701 0.2555", "Zr": "0.0002 0.6688 0.2428; 0.8382 0.4125 0.7136; 0.6678 0.5035 0.9769", "N": "0.9983 0.0022 0.2003; 0.1644 0.2443 0.2004; 0.0018 0.1583 0.4473; 0.1511 0.4084 0.4409; 0.0012 0.0032 0.6989; 0.1402 0.2606 0.6973; 0.0002 0.1659 0.9525; 0.1664 0.4168 0.9534; 0.0069 0.4905 0.1962; 0.1637 0.7669 0.1932; 0.0008 0.6656 0.4577; 0.1442 0.9083 0.4503; 0.0142 0.5122 0.6999; 0.1505 0.7575 0.7169; 0.9815 0.6547 0.9570; 0.1537 0.9283 0.9454; 0.3302 0.0044 0.2301; 0.4996 0.2427 0.2150; 0.3253 0.1766 0.4662; 0.4954 0.3989 0.4648; 0.3305 0.9857 0.7037; 0.5173 0.2362 0.6990; 0.3179 0.1755 0.9448; 0.4871 0.4234 0.9397; 0.3331 0.4851 0.2128; 0.4994 0.7704 0.1956; 0.3323 0.6894 0.4670; 0.5167 0.9189 0.4538; 0.3182 0.4935 0.6927; 0.5155 0.7578 0.7006; 0.3453 0.6592 0.9656; 0.4943 0.9108 0.9432; 0.6685 0.0007 0.2061; 0.8331 0.2342 0.2029; 0.6713 0.1587 0.4517; 0.8575 0.3980 0.4834; 0.6716 0.9945 0.7091; 0.8333 0.2268 0.6963; 0.6808 0.1711 0.9462; 0.8485 0.4027 0.9489; 0.6530 0.4896 0.1978; 0.8364 0.7680 0.1955; 0.6716 0.6915 0.4553; 0.8365 0.9203 0.4547; 0.6781 0.5184 0.7449; 0.8393 0.7558 0.7025; 0.6687 0.6889 0.9550; 0.8528 0.9132 0.9446"}}, "run_times": ["one phase's search with PET-MAD, and its r²SCAN+rVV10 relaxations in our DFT code, 2 runs (95 atoms): 313 to 456 s each on 8 vCPUs (AMD EPYC).", "one phase's r²SCAN+rVV10 relaxations in our DFT code as a clamped film, with starts and steps from PET-MAD (95 atoms): 418 s on 8 vCPUs (Intel Xeon).", "one route's r²SCAN+rVV10 relaxations and elastic bands in our DFT code, with starts and steps from PET-MAD (95 atoms): 690 s on 8 vCPUs (AMD EPYC 9755).", "r²SCAN+rVV10 single points in our DFT code, with a search for lower electronic states and Bader charges (95 atoms): 558 s on 8 vCPUs (AMD EPYC 9755).", "the phases, bands and saddle relaxed again in r²SCAN, in our DFT code, with steps from PET-MAD (95 atoms): 622 s on 8 vCPUs (AMD EPYC 9755).", "r²SCAN single points in our DFT code, with a search for lower electronic states (95 atoms): 238 s on 8 vCPUs (AMD EPYC 9755).", "the phases, bands and saddle relaxed again in PBEsol, in our DFT code, with steps from PET-MAD (95 atoms): 473 s on 8 vCPUs (AMD EPYC 9755).", "PBEsol single points in our DFT code, with a search for lower electronic states (95 atoms): 54 s on 8 vCPUs (AMD EPYC 9755).", "the phases, bands and saddle relaxed again in LDA, in our DFT code, with steps from PET-MAD (95 atoms): 471 s on 8 vCPUs (AMD EPYC 9755).", "LDA single points in our DFT code, with a search for lower electronic states (95 atoms): 51 s on 8 vCPUs (AMD EPYC 9755).", "HSE06 single points in our DFT code, with a search for lower electronic states (95 atoms): 27 s on one H100."]}